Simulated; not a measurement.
{"formula": "Ta2NiB2", "space_group": "P4/mbm", "property": "relaxed structure and formation energy", "method": {"name": "r²SCAN", "program": "dft", "known_error": "On alloys and other crystals with few anions or none in our tests, it missed measured formation enthalpies by 0.05 eV per atom and volumes by 1.5% on average. Its competing phases and elements may have used any of our builds. Put on one zero, their energies agreed within 0.13 meV per atom in nine of ten, but about one magnetic run in fifty ended in another state."}, "notes": ["A learned potential took the relaxation's first steps, and DFT finished it. No distortion of lower symmetry was looked for, except any that an order of spins or orbitals brings, so the crystal may be unstable against one.", "The values with spin–orbit coupling rest on a further run, with no atom moved. All the others leave it out.", "The hull is built from a list of measured and predicted phases of these elements, in the same method. Most of those were relaxed by a learned potential and then loosely by DFT, which in a few left the potential's cell as it was.", "In our tests the cohesive energies of 22 transition metals missed by 0.4 eV per atom on average, and a compound carries its elements' errors in proportion.", "The states at the Fermi level are averaged over about 0.1 eV.", "The formation energy is relative to bcc Ta, ferromagnetic fcc Ni and α-rhombohedral B."], "values": {"formation_energy_eV_per_atom": -0.68, "energy_above_hull_meV_per_atom": 76, "cohesive_energy_eV_per_atom": 7.27, "band_gap_eV": 0.0, "states_at_fermi_level_per_eV_per_atom": 0.46, "unenhanced_sommerfeld_coefficient_mJ_per_K2_per_mol_of_atoms": 1.09, "density_g_per_cm3": 13.22, "volume_Å3_per_atom": 11.11, "magnetic_order": "none", "formation_energy_with_spin_orbit_eV_per_atom": -0.68, "band_gap_with_spin_orbit_eV": 0.0, "states_at_fermi_level_with_spin_orbit_per_eV_per_atom": 0.47, "dimensions_of_bonding": 3, "is_polar": false, "nearest_neighbours_Å": {"B–B": 1.79, "Ni–B": 2.35, "Ta–B": 2.39}, "neighbours": {"Ta": "6 B (2 at 2.39 and 4 at 2.40 Å), 4 Ni at 2.69 Å and 7 Ta (1 at 2.96, 4 at 3.00 and 2 at 3.31 Å)", "Ni": "4 B at 2.35 Å and 8 Ta at 2.69 Å", "B": "1 B at 1.79 Å, 2 Ni at 2.35 Å and 6 Ta (2 at 2.39 and 4 at 2.40 Å)"}, "shortest_distances_of_other_pairs_Å": {"Ni–Ni": 3.31}, "lowest_mixture_of_other_formulas": [{"formula": "TaNiB", "space_group": "Pnma", "share_of_atoms": 0.6, "formation_energy_eV_per_atom": -0.67, "structure_is_from": "our own calculations"}, {"formula": "TaB", "space_group": "Cmcm", "share_of_atoms": 0.4, "formation_energy_eV_per_atom": -0.884, "structure_is_from": "the Materials Project"}], "energy_above_that_mixture_meV_per_atom": 76}, "structure": {"cell": {"a": 5.79, "c": 3.314}, "sites": [["Ta", "4g", 0.181, 0.681, 0], ["Ni", "2b", 0, 0, 0.5], ["B", "4h", 0.3909, 0.8909, 0.5]], "relaxed_in": "r²SCAN", "before_relaxation": {"source": "a calculated one from the Alexandria database", "space_group": "P4/mbm", "cell": {"a": 5.824, "c": 3.335}, "sites": [["Ta", "4g", 0.181, 0.681, 0], ["Ni", "2b", 0, 0, 0.5], ["B", "4h", 0.3915, 0.8915, 0.5]]}}, "notes_on_the_results": {"notes": ["Another structure of this formula, one from Alexandria in space group Immm, lies 46 meV per atom below the crystal. That structure has a formation energy of −0.726 eV per atom and 11.0 Å³ per atom, and is listed with 5 atoms in its primitive cell. On its own mesh of k-points, that structure's gap is zero in r²SCAN.", "No lower state came from starting with parallel or opposed spins."]}, "run_times": {"relaxation_and_ground_state": ["The learned potential PET-OMat, first guess at the structure, which DFT may not use (10 atoms): 7 s on 4 vCPUs (AMD EPYC).", "r²SCAN single point, 11 runs: from 4 s (10 atoms, 384 k-points, light settings) to 14 s (20 atoms, 150 k-points, spin-polarised, light settings) on 4 vCPUs, summing to 1.8 min.", "r²SCAN single point, 2 runs (20 atoms, spin-polarised, light settings): 9 s (144 k-points) and 12 s (192 k-points) on 16 vCPUs.", "r²SCAN relaxation (10 atoms, 350 k-points, 5 steps): 15 s on 4 vCPUs (Intel Xeon).", "r²SCAN single point with band energies (10 atoms, 384 k-points, bands at 190 k-points): 12 s on 16 vCPUs (Intel Xeon).", "r²SCAN single point with density of states (10 atoms, 225 k-points, 1,800-point k-mesh for the density of states): 13 s on 4 vCPUs (Intel Xeon).", "r²SCAN+SOC single point with density of states (10 atoms, 225 k-points, 1,800-point k-mesh for the density of states): 11 s on 16 vCPUs (AMD EPYC).", "Together these used 21 vCPU-minutes."]}}